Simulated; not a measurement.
{"film": "amorphous Hf₂Si₂O₅N₂", "guest": "Sn", "charge": "+2", "method": "Plane-wave PAW DFT in our DFT code, at Γ, in fixed periodic cells with one added atom of the guest. Many starts were proposed by a learned potential, and r²SCAN found every structure here, with a cutoff of 330 eV, coarse grids and a held total spin. Energies are single points at those structures, with a free spin and the program's search for lower electronic states, in r²SCAN, r²SCAN+rVV10 and PBEsol at 570 eV, and in HSE06 and DD-PBE0 at 510 eV. (The cutoffs are smooth, and the program's warnings quote their upper ends, 10% higher.) Another method may prefer another site, spin or path than r²SCAN's. DD-PBE0 is PBE0 with 1/ε∞ of exact exchange, here 0.27. A full shell with a wide gap was tested for a magnetic state only in r²SCAN. There is no spin–orbit coupling, and no thermal or zero-point term. A cell's highest filled and lowest empty Kohn–Sham levels are given where they lie at the guest, shifted for its images, which can put them outside the gap.", "cells": "The film is modelled by 6 periodic cells, with no surface, which were chosen from 12 for a low energy, a wide gap and few dangling bonds. First the learned potential PET-MAD-S 1.6 quenched them from the melt at a median rate of about 70 K/ps, with springs to keep hot anions from pairing. r²SCAN, in an earlier build of our DFT code, then aged each by keeping whichever of over 100 local disturbances lowered it, and r²SCAN+rVV10 relaxed it to zero stress. This record uses 2 of them.", "check_against_measurements": "This film and charge haven't been checked. In the method's main check, which it missed, singly charged ions' barriers in SiO₂ and As₂Se₃ were about a quarter too low. Six looser comparisons were from 56% too low to 31% too high, and four disputed or doubtful measurements were missed by factors of 2 to 9.", "known_errors": "Cells' barriers scatter by a median 21% of their mean. A missed chain leaves a barrier too high, and a missed site too low. Searched twice as hard from another seed, 11 barriers under 2.8 eV moved by a mean of 7% (37% at worst). Higher ones are usually too high: 11 moved by a mean of 12% (39% at worst), mostly downwards. The RPA, at r²SCAN's structures, differed from 113 full shells' barriers by a mean of 4%, and VASP's r²SCAN from 14 barriers by 1%. In cells four times as large, 9 barriers at charge +1 moved by a mean of 1.4%, and 3 other saddles weren't found again. Real films have rarer and deeper traps, and other defects, than a few small cells do.", "film_alone": {"atoms_in_a_cell": {"Hf": 20, "N": 20, "O": 50, "Si": 20}, "density_g_per_cm3": 6.31, "r²SCAN_permittivity_at_Γ_as_a_median_of_three_cells": {"static": 11.9, "optical": 3.76}, "gap_at_Γ_eV": {"r²SCAN": 3.48, "r²SCAN+rVV10": 3.44, "PBEsol": 3.03, "HSE06": 4.38, "DD-PBE0": 5.3}}, "definitions": "A cell's barrier is the highest top on the lowest chain of hops found that takes the guest from its lowest site to a site at least 10 Å away, and counts from the lowest site. The search, in r²SCAN, pulled the guest from the low sites in many directions, ran elastic bands between some of them, converged the saddles that mattered, and relaxed to both sides of each. The other methods were run only at the first site and r²SCAN's one or two highest tops, so they can miss their own highest. It's that atom's own barrier, with no field and no other defect. The charge is the whole cell's, and the barrier has no correction for its images. The film's strain energy is that of its atoms as they stand, with the guest taken away, over the untouched film. Its lasting change compares the last site with the first, each emptied and relaxed. Two of the film's atoms count as bonded up to 0.33 Å over their covalent radii's sum, unless both are Si, Ge, B or P and they share two or more N, O or C neighbours. A bond is listed as broken or made only if their distance also changes by over 0.5 Å, and a metal's contacts with metals, Si or Ge aren't listed.", "this_charge's_mean_energy_over_the_stablest_at_mid-gap_eV": {"r²SCAN": 0.0, "HSE06": 0.0}, "mean_barrier_eV": {"r²SCAN": 3.73, "r²SCAN+rVV10": 3.7, "PBEsol": 3.24, "HSE06": 3.73, "DD-PBE0": 3.76}, "methods_spread_percent_of_r²SCAN's": 14, "methods_agree_on_the_cells'_order": true, "rates": {"about": "log₁₀ of the rate a second of such a move, from each method's mean barrier, with an assumed prefactor of 10¹³ a second, no field, and the film and the charge unchanged. An error of 0.2 eV is 1.5 powers of ten at 400 °C.", "100 °C": {"r²SCAN": -37.4, "r²SCAN+rVV10": -37.0, "PBEsol": -30.8, "HSE06": -37.4, "DD-PBE0": -37.8, "r²SCAN's_slowest_and_fastest_cells": [-42.5, -32.2]}, "400 °C": {"r²SCAN": -14.9, "r²SCAN+rVV10": -14.7, "PBEsol": -11.3, "HSE06": -14.9, "DD-PBE0": -15.2, "r²SCAN's_slowest_and_fastest_cells": [-17.8, -12.1]}}, "by_cell": {"cell 1": {"search": "4 paths that a learned potential proposed, 718 pulls (25 of them drawing together atoms of the film that had lost a bond) and 29 bands met 187 sites and 43 converged saddles, in 24,739 force calls, of which the last 7,401 gained little or nothing.", "barrier_eV": {"r²SCAN": 3.35, "r²SCAN+rVV10": 3.32, "PBEsol": 2.9, "HSE06": 3.3, "DD-PBE0": 3.34}, "r²SCAN": {"lowest_site": {"film's_bonds_changed": {"broken": {"Hf–O": 9, "Hf–N": 1}, "made": {"Hf–O": 8, "Hf–N": 2}}, "neighbours_Å": "O 2.05, O 2.09, O 2.52, O 2.64", "guest's_Bader_charge_e": 1.49, "cell's_moment_μB": 0, "film's_strain_energy_eV": 2.74, "atoms_within_3.6_Å_of_the_guest_xyz": "O 0.24 1.80 0.94; O -0.82 -0.85 1.72; O -1.14 1.39 -1.77; O 2.54 0.29 -0.67; O -2.63 -1.21 -0.49; O 1.58 -0.05 2.62; Si 2.16 0.86 -2.13; O 1.15 -0.05 -3.03; O 2.24 -2.25 0.99; O 1.27 2.28 -2.07; N 0.37 -3.20 -1.11; Hf -2.67 -1.56 1.72; O -0.83 -1.76 -2.99; Hf 1.49 1.92 2.65"}, "highest_top": {"distance_from_the_lowest_site_Å": 5.1, "film's_bonds_changed_since_then": {"broken": {"Hf–O": 9, "Hf–N": 1, "Si–N": 1}, "made": {"Hf–O": 9, "Hf–N": 2, "Si–N": 1, "Si–O": 1}}, "neighbours_Å": "O 2.12, O 2.27, O 2.39, N 2.53", "guest's_Bader_charge_e": 1.4, "cell's_moment_μB": 0, "highest_filled_level": {"over_the_film's_valence_edge_eV": -0.5, "share_on_the_guest": 0.26}, "film's_strain_energy_eV": 4.46, "atoms_within_3.6_Å_of_the_guest_xyz": "O 0.97 -0.40 1.85; O 1.10 1.95 -0.35; O -1.88 -1.40 0.46; N -0.47 1.83 1.68; O 0.77 -2.56 0.25; Si 0.47 2.25 -1.78; Si 0.89 2.59 1.18; Si -2.18 -1.72 -1.21; O -2.30 -0.29 -1.98; Si 2.48 0.27 1.87; N -0.83 -2.42 -1.95; Hf -0.15 -2.24 2.32; O -1.71 -0.61 2.67; O 0.92 1.18 -2.87; Si -3.06 -0.54 1.48; N -1.18 2.54 -2.03; N 3.39 -0.63 0.79; N 2.46 1.98 1.66"}, "hops": [{"neighbours_at_the_top_Å": "O 2.00, O 2.19, O 2.42", "neighbours_there_Å": "O 2.02, O 2.22, O 2.51, O 2.56", "guest_moves_Å": 2.1, "film's_largest_move_Å": 0.2}, {"top_is": "the highest point of a pull or a band, as no saddle converged", "neighbours_at_the_top_Å": "O 2.06, O 2.13", "neighbours_there_Å": "O 2.03, N 2.31, O 2.47", "guest_moves_Å": 1.0, "film's_largest_move_Å": 3.2, "lesser_sites_passed": 2}, {"neighbours_at_the_top_Å": "O 2.04, N 2.34, O 2.55, N 2.56", "neighbours_there_Å": "O 2.27, N 2.44, O 2.45, O 2.61, O 2.62", "guest_moves_Å": 1.0, "film's_largest_move_Å": 1.4}, {"neighbours_at_the_top_Å": "O 2.16, N 2.46, O 2.47, O 2.59", "neighbours_there_Å": "O 2.35, O 2.38, O 2.39, N 2.52", "guest_moves_Å": 0.2, "film's_largest_move_Å": 1.4}, {"neighbours_at_the_top_Å": "O 2.12, O 2.27, O 2.39, N 2.53", "neighbours_there_Å": "N 2.12, O 2.31, O 2.59, Hf 3.11", "guest_moves_Å": 4.7, "film's_largest_move_Å": 0.9}, {"neighbours_at_the_top_Å": "N 2.05, O 2.10, N 2.65", "neighbours_there_Å": "N 2.08, O 2.37, O 2.37", "guest_moves_Å": 3.6, "film's_largest_move_Å": 0.8, "lesser_sites_passed": 1}], "film's_bonds_changed_at_the_end": {"broken": {"Hf–O": 8, "Hf–N": 2, "Si–N": 1}, "made": {"Hf–O": 8, "Hf–N": 2, "Si–N": 1, "Si–O": 1}}, "lasting_change_in_the_film_eV": -0.64}}, "cell 2": {"search": "5 paths that a learned potential proposed, 236 pulls (6 of them drawing together atoms of the film that had lost a bond) and 10 bands met 99 sites and 23 converged saddles, in 11,165 force calls, of which the last 7,232 gained little or nothing.", "barrier_eV": {"r²SCAN": 4.11, "r²SCAN+rVV10": 4.08, "PBEsol": 3.57, "HSE06": 4.17, "DD-PBE0": 4.18}, "r²SCAN": {"lowest_site": {"film's_bonds_changed": {"broken": {"Hf–O": 3, "Si–N": 1}, "made": {"Hf–O": 1, "Si–O": 1}}, "neighbours_Å": "N 2.23, N 2.41, N 2.49", "guest's_Bader_charge_e": 1.28, "cell's_moment_μB": 0, "highest_filled_level": {"over_the_film's_valence_edge_eV": -0.4, "share_on_the_guest": 0.13}, "film's_strain_energy_eV": 2.72}, "highest_top": {"distance_from_the_lowest_site_Å": 7.6, "film's_bonds_changed_since_then": {"broken": {"Hf–O": 3, "Hf–N": 1, "Si–O": 1}, "made": {"Hf–O": 5, "Si–N": 1}}, "neighbours_Å": "O 2.12, N 2.25, O 2.38, O 2.49, O 2.61", "guest's_Bader_charge_e": 1.34, "cell's_moment_μB": 0, "lowest_empty_level": {"over_the_film's_valence_edge_eV": 2.1, "share_on_the_guest": 0.32}, "film's_strain_energy_eV": 3.14, "atoms_within_3.6_Å_of_the_guest_xyz": "O -1.48 -0.93 1.20; N -0.43 -1.96 -1.02; O 0.28 0.45 2.32; O 1.99 -0.89 -1.20; O -0.81 2.24 1.08; Si 0.77 -1.53 -2.19; O 2.26 1.71 -0.32; Hf 1.29 2.12 1.51; Hf -2.56 -1.45 -0.51; Hf -2.06 0.77 2.08; Si 2.96 0.47 -1.15; O -3.23 0.46 0.10; Si -0.28 -3.41 -0.01; N 0.45 -0.39 -3.38"}, "hops": [{"top_eV": 1.01, "neighbours_at_the_top_Å": "N 2.27, N 2.31, O 2.35", "next_site_eV": 0.41, "neighbours_there_Å": "O 2.26, N 2.30, N 2.42", "guest_moves_Å": 1.1, "film's_largest_move_Å": 1.1}, {"top_eV": 4.04, "neighbours_at_the_top_Å": "O 2.09, N 2.29, O 2.48, O 2.61, O 2.62", "next_site_eV": 2.98, "neighbours_there_Å": "O 2.18, O 2.20, O 2.34, N 2.46, O 2.54, O 2.63", "guest_moves_Å": 4.5, "film's_largest_move_Å": 0.3, "lesser_sites_passed": 3}, {"top_eV": 3.55, "neighbours_at_the_top_Å": "O 2.22, O 2.23, N 2.41, N 2.70, Hf 3.06", "next_site_eV": 2.34, "neighbours_there_Å": "O 2.21, N 2.25, O 2.30, N 2.48, O 2.54, Hf 2.98", "guest_moves_Å": 2.8, "film's_largest_move_Å": 0.7, "lesser_sites_passed": 1}, {"top_eV": 3.18, "neighbours_at_the_top_Å": "O 2.20, N 2.26, O 2.31, O 2.52, N 2.61, Hf 3.03", "next_site_eV": 1.86, "neighbours_there_Å": "O 2.15, N 2.38, O 2.39, O 2.40, Hf 3.15", "guest_moves_Å": 0.2, "film's_largest_move_Å": 1.3, "lesser_sites_passed": 1}, {"top_eV": 4.11, "neighbours_at_the_top_Å": "O 2.12, N 2.25, O 2.38, O 2.49, O 2.61", "next_site_eV": 2.16, "neighbours_there_Å": "O 2.11, O 2.12, N 2.24, O 2.48, Hf 3.00", "guest_moves_Å": 3.4, "film's_largest_move_Å": 1.1, "lesser_sites_passed": 1}, {"top_eV": 3.15, "neighbours_at_the_top_Å": "O 2.05, O 2.33, O 2.42, O 2.44, O 2.44, Hf 2.79", "next_site_eV": 2.6, "neighbours_there_Å": "O 2.10, O 2.29, O 2.41, O 2.44", "guest_moves_Å": 2.4, "film's_largest_move_Å": 0.9}], "film's_bonds_changed_at_the_end": {"broken": {"Hf–O": 3, "Si–O": 1}, "made": {"Hf–O": 2, "Si–N": 1, "Si–O": 1}}, "lasting_change_in_the_film_eV": -0.3}}}, "run_times": ["further relaxations at one charge, in r²SCAN at the searches' cutoff, in our DFT code, 2 runs (111 atoms): 67 to 92 s each on one H100.", "a stretch of the search for hops, in r²SCAN at the searches' cutoff, in our DFT code, 5 runs (111 atoms): 502 to 1,696 s each on one H100.", "searches for saddles and their ends with a learned potential, and not DFT, 4 runs (111 atoms): 256 to 349 s each on one shared H100.", "saddles from proposed paths, in r²SCAN at the searches' cutoff, in our DFT code, 2 runs (111 atoms): 107 to 122 s each on one H100.", "bands that could complete a lower chain, in r²SCAN at the searches' cutoff, in our DFT code, 2 runs (111 atoms): 24 to 65 s each on one H100.", "single points in r²SCAN, with the search for lower states, in our DFT code, 8 runs (110 to 111 atoms): 285 to 1,120 s each on 8 vCPUs (AMD EPYC 9755).", "single points in r²SCAN, then r²SCAN+rVV10, then PBEsol, with the search for lower states, in our DFT code, 5 runs (111 atoms): 230 to 353 s each on 8 vCPUs (AMD EPYC 9755).", "single points in HSE06, then DD-PBE0, with the search for lower states, in our DFT code, 5 runs (111 atoms): 17 to 20 s each on one H100.", "relaxations of the film with the guest taken out, in r²SCAN at the searches' cutoff, in our DFT code, 2 runs (110 atoms): 596 to 619 s each on 4 vCPUs (AMD EPYC 9755)."]}